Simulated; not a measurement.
{"formula": "Cs2TlPbBr6", "space_group": "P2_1/c", "property": "electric field gradients and quadrupole couplings", "method": {"name": "r²SCAN+rVV10", "program": "dft", "known_error": "In our tests on 74 crystals, 83 quadrupole couplings of various elements lay typically 10% from the measured ones, and within 25% four times in five, though small ones can be far off."}, "notes": ["The gradients are for atoms at rest. Vzz is the tensor's principal value of largest size. A coupling is the size of eQVzz/h, for the isotope's tabulated quadrupole moment Q (Stone, IAEA, INDC(NDS)-0833, 2021). A site's number counts its element's sites in the structure's order.", "Spin–orbit coupling is left out, which can move the gradients at and beside Tl and Pb. In our tests it moved some heavy elements' by next to nothing, and Bi's in Bi₂Se₃ by over half.", "We haven't compared a gradient at Tl and Pb with measurement, so the known error doesn't cover it."], "caution": "Some of these results are doubtful; see the notes after them.", "values": {"sites": {"Cs": {"Vzz_1e21_V_per_m2": 2.8, "asymmetry": 0.19, "isotope": "133Cs", "quadrupole_coupling_size_MHz": 0.232, "highest_NQR_line_MHz": 0.05}, "Tl": {"Vzz_1e21_V_per_m2": 1.59, "asymmetry": 0.48}, "Pb": {"Vzz_1e21_V_per_m2": 1.72, "asymmetry": 0.59}, "Br1": {"Vzz_1e21_V_per_m2": 24.7, "asymmetry": 0.02, "Vzz_axis": "towards a neighbouring Tl", "isotope": "79Br", "quadrupole_coupling_size_MHz": 184, "highest_NQR_line_MHz": 92.1}, "Br2": {"Vzz_1e21_V_per_m2": 25.3, "asymmetry": 0.02, "Vzz_axis": "towards a neighbouring Pb", "isotope": "79Br", "quadrupole_coupling_size_MHz": 189, "highest_NQR_line_MHz": 94.6}, "Br3": {"Vzz_1e21_V_per_m2": 27.3, "asymmetry": 0.07, "Vzz_axis": "along its bonds to Pb and Tl", "isotope": "79Br", "quadrupole_coupling_size_MHz": 204, "highest_NQR_line_MHz": 102}}}, "structure": {"cell": {"a": 7.983, "b": 8.291, "c": 14.079, "beta": 124.4}, "sites": [["Cs", "4e", 0.2325, 0.0565, 0.7501], ["Tl", "2a", 0, 0, 0], ["Pb", "2d", 0.5, 0, 0.5], ["Br", "4e", 0.1723, 0.2028, 0.4709], ["Br", "4e", 0.2712, 0.7048, 0.472], ["Br", "4e", 0.3031, 0.0008, 0.2503]], "relaxed_in": "r²SCAN+rVV10", "starting_structure": "a calculated one from the Alexandria database"}, "ground_state": {"method": "r²SCAN+rVV10", "program": "dft", "energy_above_hull_meV_per_atom": 41, "magnetic_order": "none"}, "notes_on_the_results": {"notes": ["By Löwdin's projections, Br1's p orbital along the axis of Vzz holds 1.62 electrons, and the two across it 1.87 each on average; Br2's p orbital along the axis of Vzz holds 1.62 electrons, and the two across it 1.87 each on average; Br3's p orbital along the axis of Vzz holds 1.60 electrons, and the two across it 1.88 each on average. These counts move charge from anions to cations, so they compare only between sites with like neighbours, and to about 0.03 electron. In our tests such counts followed large changes of a gradient, but not always those of about 10%.", "At Cs, Tl and Pb, a coarser mesh of k-points may change the gradient by up to a quarter, or by 0.04 × 10²¹ V/m² where it is small.", "The remaining notes are on the crystal's structure and ground state.", "In our runs, under 1% of the halogen-rich crystals that began from a measured structure were metals without moments. So the real crystal may distort, split its valences or take moments, and have a gap, though HSE06 seldom opened one in such a metal's own structure."]}, "run_times": {"this_property": ["r²SCAN+rVV10 single point with electric field gradients, 2 runs (20 atoms): 43 s (120 k-points) and 69 s (240 k-points) on 16 vCPUs (Intel Xeon).", "r²SCAN+rVV10 single point (20 atoms, 120 k-points): 61 s on 16 vCPUs (Intel Xeon).", "Together these used 46 vCPU-minutes."]}}